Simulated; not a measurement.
{"step": "Ru(EtCp)2* + O* → Ru(EtCp)* + cyclo[C(CH2CH3)(O)CHCHCHCH]*", "covered_by": "O*, 12 in the cell, or 7.5 a nm²", "abbreviations": {"EtCp": "ethylcyclopentadienyl, C7H9"}, "face": "Ru(0001)", "about": "Part of a network of reactions for the thermal atomic layer deposition of Ru on itself. The slab was cut from the crystal at rev-vdW-DF2's lattice (a = 2.711, c = 4.276 Å), and is 6.4 Å thick, with its lowest 50% of atoms held. In rev-vdW-DF2's tests of this slab with Cl, CO and an adatom, a finer k-mesh than the energies' moved an energy of adsorption by up to 0.01 eV (0.5%), a wider cell (where the site was the same) by 0.01 eV (0.6%), and more held layers by 0.07 eV (3.3%), where the percentages are of those energies' mean size.", "method": "Plane-wave PAW DFT in our DFT code. rev-vdW-DF2 made the structures and vibrations, from starts that learned potentials proposed, and r²SCAN+rVV10, optB88-vdW and RPBE are single points on those structures. optB88-vdW is close kin to rev-vdW-DF2, so their agreement shows little. RPBE has no dispersion, so it binds large fragments too weakly, to the slab and to each other. A star marks what is adsorbed. Energies are electronic, with no zero-point energy unless they say so. PET-MAD ran with D3 dispersion. The slab is Ru100, with its lowest 50 atoms held, in a cell of 1.59 nm² by 27.5 Å, with a dipole correction. Its k-mesh is 2×2 shifted for structures and 3×3 shifted for energies, which are extrapolated from a Gaussian smearing of 0.2 eV. Each energy had a search for lower electronic states. rev-vdW-DF2's also tested for a magnet, and the other methods have spin only where it found one. In a bond or a structure the slab's atoms are marked (s) and the layer's (l), and z is from the slab's highest atom under the layer alone. Atoms count as bonded within 1.22 times the sum of their covalent radii plus 0.1 Å, and hollows of different stacking aren't told apart. Wavenumbers are with the slab held still, so by the reduced mass the stretch of a bond to one of its atoms is too low, by up to about half where that atom is much the lighter. The layer is held still too, so the stretch of a heavy atom's bond to one of its light atoms can be several times too low. The layer's copies are spectators, and whatever the equation names is added to them. Every structure has that same count, which stay whole on the slab but are arranged anew, and its energy is taken against the layer alone, as its own search arranged it, which needn't be the lowest way. What is added can squeeze the spectators into the rest of a small cell, which can cost more than on a wide face at this coverage. Only a metal atom that is added, bare or in a complex, may bond to spectators, and not if one of its ligands is their like. Any other bond to one counts as another species, and so as another step. Whether such a layer would form, or last at a process's temperature, isn't tested here. Each reactant and product is at its lowest found, in a cell of its own with the whole layer. But Ru(EtCp)2* was sought by landing the free molecule, so a lower form may lie behind a barrier. A path may pass through such a form, and the values still count from the given one.", "the_layer_alone_in_rev-vdW-DF2": {"copies_by_their_bonds": {"O to 3 Ru": 12}}, "search": "The learned potential PET-MAD began 64 scans, and refined the lowest. DFT tried 2 of its lowest paths, and a lower one may exist. Moves between sites, of the spectators too, are taken to be faster than the step.", "known_errors": ["Against 15 barriers of small molecules on Ru, Rh, Ir and NiAl, derived from measurements (three are those of functionals that match molecular beams, one of them RPBE), the mean absolute error was 0.41 eV (46% of the mean size) in rev-vdW-DF2, 0.50 (55%) in r²SCAN+rVV10, 0.35 (39%) in optB88-vdW and 0.16 (18%) in RPBE. On average rev-vdW-DF2 put the 7 from the gas 0.56 eV (77%) too low, the 5 splittings on the surface 0.29 eV (31%) too low and the 3 recombinations 0.28 eV (22%) too high. In rev-vdW-DF2, 29 differences between them of over 0.2 eV (0.87 on average) were 58% off, and 86% had the right sign. So rev-vdW-DF2 missed our pass mark (0.2 eV and 25%, with differences under 50% off and 85% right in sign). RPBE met it. Trends between faces are barely tested. No measured case had a halogen, a precursor or a large ligand, or was on Mo or a silicide.", "In all 26 whole reactions that were checked against tabulated enthalpies (of metal halides, carbonyls and RuO₄), all four methods put the way from the gaseous precursor to the film too far uphill, by a mean 1.6 to 1.9 eV a molecule (47% to 57% of the mean size). Their spread doesn't show this error, and how it's shared among the steps is unknown.", "That check is of clean faces. Among spectators only two values were checked, water's binding among O on Ru and CO's barrier to burning among O on Rh (with 0.44 of a layer, against the measured 0.5), and the mean absolute error was 0.18 eV (20% of the mean size) in rev-vdW-DF2, 0.33 (37%) in r²SCAN+rVV10, 0.18 (21%) in optB88-vdW and 0.27 (30%) in RPBE. These are too few for a pass.", "A lower arrangement may exist. A fragment that is no step's reactant has seldom had such a start.", "Of 161 random states and tops on covered faces, a search twice as long from another seed found one lower by over 0.1 eV for 29 (18%), by 1.12 eV at most, and only a higher one for 25. It found one for 1 of the 2 that had none.", "In 14 random cases with no spin in the narrower cells, VASP's r²SCAN+rVV10 gave the saddles' heights over their two ends within 0.008 eV of this program's on average (1.0% of their mean size), and 0.04 eV at worst."], "outcome": "On the lowest proposed path DFT couldn't converge this step's saddle, so the barrier is only an estimate, which may be too high or too low. The top is no stationary point: DFT relaxed it with its reacting coordinates held where PET-MAD's path was highest, and with springs on any other bond within the adsorbate that was about to part. Its distances from the slab were held too, as a first relaxation slid away from that point or was otherwise unsound. ", "in_rev-vdW-DF2": {"apart": {"Ru(EtCp)2*": "C to 1 Ru (×2); C to 3 Ru", "O*": "O to 3 Ru"}, "at_the_top": {"bonds_to_the_slab_Å": {"C10–Ru(s)": [2.37], "C12–Ru(s)": [2.11, 2.4, 2.51], "H13–Ru(s)": [1.79], "O34–Ru(s)": [1.98, 2.0, 2.06]}, "own_bonds_Å": {"C2–C6": 1.52, "Ru1–C9": 2.45, "C6–C9": 1.48, "Ru1–C10": 2.14, "C9–C10": 1.42, "Ru1–C12": 2.15, "C10–C12": 1.49, "Ru1–H13": 1.82, "C12–H13": 1.29, "Ru1–C14": 2.34, "C12–C14": 1.49, "Ru1–C16": 2.54, "C9–C16": 1.42, "C14–C16": 1.4, "C18–C22": 1.53, "Ru1–C25": 2.25, "C22–C25": 1.5, "Ru1–C26": 2.31, "C25–C26": 1.43, "Ru1–C28": 2.24, "C26–C28": 1.42, "Ru1–C30": 2.12, "C28–C30": 1.43, "Ru1–C32": 2.09, "C25–C32": 1.43, "C30–C32": 1.45}, "bader_charge_e": -0.43, "bader_charges_e": {"Ru1": 0.65, "C2": 0.03, "C6": 0.06, "C9": -0.04, "C10": -0.25, "C12": -0.31, "C14": -0.15, "C16": -0.04, "C18": 0.04, "C22": 0.07, "C25": -0.07, "C26": -0.08, "C28": -0.08, "C30": -0.1, "C32": -0.11, "O34": -0.81}, "work_function_eV": {"the_layer_alone": 6.06, "with_it": 4.38}, "wavenumbers_cm-1": "21 26 34 44 52 76 85 114 118 120 132 140 168 175 209 227 251 274 296 341 349 386 403 410 415 454 456 529 541 555 568 602 611 627 636 673 754 763 771 784 819 828 855 876 879 899 911 920 930 972 993 1003 1034 1039 1047 1051 1054 1055 1057 1070 1179 1207 1211 1215 1244 1251 1283 1311 1317 1347 1359 1365 1369 1380 1390 1396 1417 1425 1440 1442 1446 1451 1471 1489 1571 2900 2913 2933 2944 2946 2953 2976 3010 3016 3039 3049 3110 3110 3117 3130 3131 3150", "to_the_nearest_spectators_Å": ["H4–O(l) 2.18", "H27–O(l) 2.23", "H19–O(l) 2.49"]}}, "notes": ["Some of the clean face's values are from a cell of another width.", "The clean face's top is no saddle."], "run_times": ["a search for a fragment's layers with the learned potential PET-MAD (137 atoms): 3,325 s on 16 vCPUs (AMD EPYC).", "anneals by molecular dynamics, and relaxations with a learned potential, and not DFT (112 atoms): 113 s on one shared H100.", "relaxations with a learned potential, and not DFT (112 atoms): 1 s on one shared H100.", "rev-vdW-DF2 relaxation of a slab in our DFT code, 4 runs (112 atoms): 83 to 99 s each on 16 vCPUs (AMD EPYC).", "rev-vdW-DF2 single point on a slab in our DFT code, with a search for lower electronic states, 3 runs (112 atoms): 66 to 700 s each on 16 vCPUs (AMD EPYC).", "a search for a fragment's poses with the learned potential PET-MAD (133 atoms): 593 s on 16 vCPUs (AMD EPYC).", "a search for a step's saddles with the learned potential PET-MAD, 2 runs (134 to 146 atoms): 6,021 to 9,068 s each on 16 vCPUs (AMD EPYC).", "a search for a fragment's poses among spectators with the learned potential PET-MAD (145 atoms): 540 s on 16 vCPUs (AMD EPYC).", "rev-vdW-DF2 search for a saddle and its ends in our DFT code, with the learned potential PET-MAD choosing the steps (146 atoms): 19,359 s on 16 vCPUs (AMD EPYC).", "r²SCAN+rVV10 single point on a slab in our DFT code, with a search for lower electronic states, 2 runs (112 to 146 atoms): 411 to 1,572 s each on 16 vCPUs (AMD EPYC, Intel Xeon).", "optB88-vdW single point on a slab in our DFT code, with a search for lower electronic states, 2 runs (112 to 146 atoms): 93 to 230 s each on 16 vCPUs (AMD EPYC, Intel Xeon).", "RPBE single point on a slab in our DFT code, with a search for lower electronic states, 2 runs (112 to 146 atoms): 111 to 387 s each on 16 vCPUs (AMD EPYC, Intel Xeon).", "rev-vdW-DF2 relaxation of a held top in our DFT code, with the learned potential PET-MAD choosing the steps (146 atoms): 586 s on 16 vCPUs (AMD EPYC).", "a run of our DFT code that needed more memory (146 atoms): 604 s on 16 vCPUs (AMD EPYC).", "rev-vdW-DF2 single point on a slab in our DFT code, with a search for lower electronic states (146 atoms): 615 s on 32 vCPUs (Intel Xeon).", "rev-vdW-DF2 force constants of an adsorbate by finite differences in our DFT code, 6 runs (146 atoms): 1,472 to 6,220 s each on 16 vCPUs (AMD EPYC, Intel Xeon)."]}